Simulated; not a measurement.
{"film": "amorphous In–Ga–Zn oxide (In:Ga:Zn = 1:1:2)", "defect": "one F in place of an O", "series": "F atoms in place of O in amorphous In–Ga–Zn oxide (In:Ga:Zn = 1:1:2), from site to site", "method": "Plane-wave PAW DFT in our DFT code, at the one k-point (¼, ¼, ¼) and at the film's own fixed lattice. r²SCAN found the structures, with the middle of a smooth cutoff at 330 eV in the searches and then at 540 eV. HSE06, DD-PBE0 and HISS are single points at those structures, at 510 eV. DD-PBE0 has 1/ε∞ = 0.28 of exact exchange, by the film's calculated ε∞, and HISS is a double range-separated hybrid. An even number of electrons was relaxed without spin, and then tested for a lower magnetic state in r²SCAN, but not in the hybrids. \"HSE06, relaxed\" is no single point, but has each structure converged again in HSE06. At each charge DFT relaxed starting structures about the site. Where a first round of those gave a form of the wanted sort, with an even number of electrons, a learned potential proposed more. The lowest form of that sort was taken, which needn't be the lowest in the cell. Where hops were searched, it then settled, step by step, into any lower minimum that it reaches with its charge kept, either over less than 0.2 eV or, if that minimum is no hop away, by a way no higher than its lowest hop. The film wasn't annealed about it. At +1 it's the ion F⁻ at the chosen O's site, or within 2.5 Å of it. At −1, r²SCAN searched for a form that traps two further electrons on metals, of which one lies within 4.2 Å of that site or of the ion. Where there is none, or the level (+1/−1) lies over the conduction edge, it's a shallow donor as far as this search shows, and any such trap is at most metastable. Its starts had the ion at or beside its site, so that form and level are for an ion that has had no time to diffuse away. Parting into a neutral vacancy and a distant ion is often lower, and is estimated apart, where both were calculated. That adds the vacancy's formation energy to that of the added ion that is its cell's lowest in r²SCAN, with no interaction or barrier. Charge 0 wasn't searched, since all three traps of one electron that we tested gave it to the band in a larger cell. A formation energy has the Fermi level at the same method's conduction edge, counts F from ½F₂ and O from ½O₂ at rest, and has Kumagai and Oba's correction for a charge's images. A level (q/q′) is the Fermi level at which those charges' lowest forms tie. Unless they say otherwise, levels are counted from the same method's conduction edge in the perfect cell, with its atoms at rest, so a positive one is in the band. The valence edge is that cell's highest filled level, and a level under it means that the holes would rather be in the band. Two charges' forms may lie at different places, and what is calculated from both then includes the energy of that move. The edges are from a 2×2×2 mesh through Γ. Electrons that spread over more than a quarter of the atoms are the band's, and give no value. Atoms' charges and spins, lengths and harmonic wavenumbers are r²SCAN's, the last with all but the defect's own atoms held. A free energy adds the ideal gases, those atoms' modes and an O₂'s spin states, less the chosen O's three modes for each O of the film that those atoms include or replace, and no other change in the film's vibrations or edges. To see whether the glass itself had relaxed, each of r²SCAN's forms was undone and relaxed, which can miss a gain. A form one hop away wasn't, and may include one. It's the end of a hop that was recorded, and others may end lower. In, Ga and Zn count as bonded to O, F or N within 2.65, 2.35 and 2.5 Å, and to Cl within 0.35 more. Two anions are bonded within 2.1 Å, or 2.3 with Cl. A metal's count of O leaves out an added O₂. Its bond to O is broken or made if it passes that length by 0.15 Å on both sides. Coordinates are in Å from the middle of the defect's anions, or from the O that has most of a lone hole, as are a form's distances to the chosen site and to other forms. The film's change leaves out any atom that is added or taken out, with its bonds.", "film's_making": "The film is modelled by 8 cubic, periodic and stoichiometric cells of 162 atoms, with no surface and no hydrogen of their own. A learned potential cooled each from a melt, at 30 K/ps from 1,900 to 700 K, at no pressure. Most compositions were cooled more slowly, but those like this one then tend to crystallise. r²SCAN relaxed the cells to zero pressure, though a cube keeps a shear stress of about 1 GPa, and aged them: it put a vacancy (neutral, and +2) or a proton at each O, or a hydride beside each metal atom, relaxed, undid that and relaxed again, and kept any form that was over 0.04 eV lower with no O–O or metal–metal bond. A wider search can still find lower ones. A sputtered or ALD film isn't made so, and its structure may differ.", "known_errors": "At 30 sites of ten such defects in three compositions, r²SCAN's search was repeated with up to twice the starts and other random shakes. Of their 55 forms, 51 kept their energy within 0.05 eV. The other four differed by 0.3 to 0.5 eV (20 to 35% of r²SCAN's mean gap), two each way, so a search can miss a lower form. The two that fell were among the five traps beside F or Cl, so the level (+1/−1) may well be too high, there by 0.15 eV. In cells four times as large, relaxed again in r²SCAN at the lower cutoff and with no new search, 55 formation energies moved by 0.13 eV, and 39 levels by 0.12 (root mean squares; both about 9% of that gap). Those of charged added O, of two holes and of two trapped electrons moved by up to 0.5. At the same structures, 16 r²SCAN levels differed in VASP by 0.04 eV, and 47 formation energies by 0.08 (root mean squares; 3 and 6% of that gap). From each method's conduction edge, 27 two-electron levels of added O, and of N, F or Cl in an O's place, lay on average 0.60 eV higher in r²SCAN than in the RPA with G₀W₀'s edge, and 0.42 higher in HSE06 (20 and 14% of G₀W₀'s gap). DD-PBE0's and HISS's differed from the RPA's by 2 and 4% of it (root mean squares).", "lab_check": "No energy or level of this defect in an amorphous film was compared with a measurement, so those and their trends with composition are unchecked. In crystals, the enthalpies of making ZnF₂ and GaF₃ from their metals' oxides and F₂, with O₂ given off, were compared with measured ones, at 298 K and with r²SCAN's harmonic modes. HSE06's were 2.5% off (0.05 eV for each F; a root mean square), within our bar of 0.2 eV, r²SCAN's and DD-PBE0's 3%, and HISS's 6%. In crystalline In₂O₃ and ZnO, r²SCAN's search found no form that traps further electrons. That agrees with measured films of In₂O₃ and (Mg,Zn)O, in which F is a shallow donor, though most of their F gives no carrier. HSE06's gap of amorphous InGaZnO₄ is 21% under measured ones, and DD-PBE0's and HISS's are 8 to 9% over.", "cell": {"atoms": "In18 Ga18 Zn36 O90", "side_Å": 12.61, "film's_density_g/cm³": 5.67}, "site": "cell 3, site 109 (In2Zn2), an O that was chosen at random, apart from its cell's others", "that_O_in_the_perfect_film": {"its_metals_(and_how_many_O_each_has)": "Zn at 1.98 Å (4 O), In at 2.11 Å (5 O), Zn at 2.13 Å (4 O), In at 2.21 Å (6 O)", "Bader_charge_e": -1.29, "electron's_potential_energy_over_the_mean_at_O_eV": -0.21, "atoms_within_3.5_Å_of_it_xyz": "O 0.00 0.00 0.00; Zn 1.14 -1.61 0.16; In -0.31 1.07 1.79; Zn 1.78 1.07 -0.48; In -1.65 -0.29 -1.44; O 1.31 2.31 1.04; O -1.62 1.86 -1.55; O 1.88 -1.51 -1.69; O 2.69 -1.17 1.21; O 1.47 1.63 -2.34; O -3.18 -0.29 0.28; O -1.67 -2.42 -1.56; O -1.65 -0.09 2.93; O 0.39 -3.32 0.47; O -1.93 2.49 1.37; Ga -0.06 2.60 -2.28"}, "cell's_gap_eV": {"r²SCAN": 1.29, "HSE06": 2.4, "DD-PBE0": 3.38, "HISS": 3.33, "HSE06, relaxed": 2.46}, "calculated_static_permittivity_in_the_correction": 11.5, "charges": [{"charge": "+1", "starting_structures": "26", "it_is": "a fluoride ion", "its_anions": [{"atom": "F", "its_metals_(and_how_many_O_each_has)": "Zn at 2.10 Å (3 O), In at 2.16 Å (4 O), In at 2.30 Å (5 O)", "Bader_charge_e": -0.8}], "from_the_chosen_site_Å": 0.33, "film's_change": {"furthest_move": "Zn by 0.86 Å", "move_over_0.5_Å": "1 Zn", "bonds_made": "1 Zn–O"}, "atoms_within_3.5_Å_xyz": "F 0.00 0.00 0.00; Zn 1.50 -1.47 0.03; In -0.06 1.32 1.71; In -1.52 -0.15 -1.72; O -1.38 1.96 -1.67; O -2.95 -0.12 0.08; O 1.54 2.47 0.88; O 2.04 -1.34 -1.83; O -1.39 0.10 2.75; O 0.61 -3.10 0.35; O -1.44 -2.27 -1.74; Zn -2.39 -1.28 1.79; Zn 2.50 1.96 -0.73; O 2.97 -0.94 1.08; O -1.69 2.66 1.22", "its_own_atoms'_wavenumbers_cm⁻¹": [348, 284, 160], "formation_energy_eV": {"r²SCAN": -0.85, "HSE06": -0.68, "DD-PBE0": -0.29, "HISS": -0.39, "HSE06, relaxed": -0.62}, "of_which_the_images'_correction_in_r²SCAN_eV": 0.13, "to_add_for_a_free_energy_eV": {"against": "1 bar of F₂ and 0.2 bar of O₂", "100 °C": -0.07, "400 °C": -0.13}}, {"charge": "−1", "starting_structures": "41, of which 34 shared their charge with a band, or had no bond to hold it", "it_is": "a fluoride ion, with two electrons trapped near it", "its_anions": [{"atom": "F", "its_metals_(and_how_many_O_each_has)": "Zn at 2.02 Å (3 O), In at 2.20 Å (5 O), In at 2.48 Å (4 O)", "Bader_charge_e": -0.82}], "trapped_electrons": {"of_the_highest_filled_level": "In with 4 O has 23% (and gains 0.65 e), Zn with 4 O has 12% (and gains 0.26 e)", "closest_of_those_metals": "In–Zn at 2.96 Å, against 3.43 in the perfect film"}, "from_the_chosen_site_Å": 0.48, "film's_change": {"furthest_move": "O by 1.30 Å", "move_over_0.5_Å": "2 O, 2 Zn and 1 In", "bonds_broken": "2 Zn–O", "bonds_made": "2 In–O, 1 Ga–O and 2 Zn–O"}, "atoms_within_3.5_Å_xyz": "F 0.00 0.00 0.00; Zn 1.14 -1.59 0.51; In -1.85 -0.31 -1.14; In -0.52 0.72 2.32; Zn 2.00 1.59 -0.01; O -1.72 1.82 -1.07; O 1.83 -1.59 -1.31; O 1.11 2.27 1.55; O -0.49 -0.13 -2.97; O 1.53 1.85 -1.87; Ga -0.16 2.59 -1.82; Zn 1.67 -0.24 -2.70; O -1.80 -2.45 -1.17; O -3.25 -0.35 0.71; O 0.30 -3.27 0.82; O 2.53 -1.45 1.79", "its_own_atoms'_wavenumbers_cm⁻¹": [350, 223, 177], "trapped_electrons'_Kohn–Sham_level_from_the_conduction_edge_eV": {"r²SCAN": 0.01, "HSE06": -0.47, "DD-PBE0": -1.29, "HISS": -0.82, "HSE06, relaxed": -0.83}, "formation_energy_eV": {"r²SCAN": 1.51, "HSE06": 1.45, "DD-PBE0": 1.11, "HISS": 1.53, "HSE06, relaxed": 1.4}, "of_which_the_images'_correction_in_r²SCAN_eV": 0.08, "to_add_for_a_free_energy_eV": {"against": "1 bar of F₂ and 0.2 bar of O₂", "100 °C": -0.07}}], "between_the_charges'_forms_in_r²SCAN_Å": {"+1 and −1": 0.7}, "levels_from_the_conduction_edge_eV": {"(+1/−1)": {"r²SCAN": 1.18, "HSE06": 1.06, "DD-PBE0": 0.7, "HISS": 0.96, "HSE06, relaxed": 1.01}}, "stablest_of_these_charges_at_the_conduction_edge,_before_any_hop": {"r²SCAN": "+1", "HSE06": "+1", "DD-PBE0": "+1", "HISS": "+1", "HSE06, relaxed": "+1"}, "those_methods_agree_on_it": true, "formation_energy_of_this_site's_bare_vacancy,_before_any_settling_elsewhere,_by_charge_eV": {"+2": {"r²SCAN": 3.63, "HSE06": 3.9, "DD-PBE0": 4.78, "HISS": 4.97, "HSE06, relaxed": 4.0}, "0": {"r²SCAN": 3.67, "HSE06": 3.49, "DD-PBE0": 3.58, "HISS": 4.02}}, "energy_of_filling_it_from_½F₂,_with_electrons_at_the_conduction_edge_eV": {"from charge 0 to +1": {"r²SCAN": -4.52, "HSE06": -4.17, "DD-PBE0": -3.86, "HISS": -4.4}, "from charge +2 to +1": {"r²SCAN": -4.48, "HSE06": -4.57, "DD-PBE0": -5.07, "HISS": -5.35, "HSE06, relaxed": -4.62}}, "if_it_parts_into_that_vacancy_and_a_distant_ion": {"added_ions_compared_in_this_cell": 2, "formation_energy_of_the_lowest_at_−1_eV": {"r²SCAN": -2.87, "HSE06": -2.89, "DD-PBE0": -3.37, "HISS": -3.58, "HSE06, relaxed": -2.91}, "its_sum_with_the_neutral_vacancy's_eV": {"r²SCAN": 0.8, "HSE06": 0.6, "DD-PBE0": 0.21, "HISS": 0.43}, "that_sum_over_the_searched_form_at_−1_eV": {"r²SCAN": -0.7, "HSE06": -0.85, "DD-PBE0": -0.9, "HISS": -1.1}, "level_(+1/−1)_with_that_sum,_from_the_conduction_edge_eV": {"r²SCAN": 0.83, "HSE06": 0.64, "DD-PBE0": 0.25, "HISS": 0.41}}, "notes": ["At charge −1, in r²SCAN, the highest filled level lies over the conduction edge or within 0.3 eV of it, so in a larger cell the band may take its electrons.", "In r²SCAN, HSE06, DD-PBE0, HISS and relaxed HSE06 it's a shallow donor here, unless the ion can leave its site behind, and this form at −1 is at most metastable."], "note_on_the_runs": "A run of rough relaxations has up to four, with the time of all and the steps of the longest.", "run_times": ["rough r²SCAN relaxations of a search, in our DFT code, 28 runs (162 atoms): 115 to 2,489 s each on 4 vCPUs (AMD EPYC, Intel Xeon).", "relaxations with a learned potential, and not DFT (162 atoms): 5 s on one shared H100.", "r²SCAN relaxation and single point, in our DFT code, 3 runs (162 atoms): 172 to 811 s each on 8 vCPUs (AMD EPYC, Intel Xeon).", "single points in HSE06, DD-PBE0, HISS, with the search for lower states, in our DFT code, 2 runs (162 atoms): 40 to 41 s each on one H100.", "HSE06 relaxation and single point, in our DFT code, 2 runs (162 atoms): 26 to 29 s each on one H100.", "r²SCAN force constants by finite differences, in our DFT code, 3 runs (162 atoms): 152 to 546 s each on 8 vCPUs (AMD EPYC, Intel Xeon).", "the molecule F₂ in each method, with its modes, in our DFT code (2 atoms): 385 s on 8 vCPUs (Intel Xeon).", "the molecule O₂ in each method, in our DFT code (2 atoms): 54 s on one H200.", "rough r²SCAN relaxations of a search, in our DFT code (162 atoms): 47 s on 8 vCPUs (AMD EPYC).", "single points in HSE06, DD-PBE0, HISS, with the search for lower states, in our DFT code (162 atoms): 48 s on one H200.", "HSE06 relaxation and single point, in our DFT code (162 atoms): 26 s on one H200.", "single points in r²SCAN, HSE06, DD-PBE0, HISS, with the search for lower states, in our DFT code (162 atoms): 102 s on one H200.", "single points in HSE06, with the search for lower states, in our DFT code (162 atoms): 33 s on one H200."]}